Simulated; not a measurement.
{"formula": "Fe3Co2", "space_group": "I4/mmm", "property": "relaxed structure and formation energy", "method": {"name": "r²SCAN", "program": "dft", "known_error": "On magnetic metals in our tests, it missed measured formation enthalpies by 0.08 eV per atom and volumes by 2% on average. Its competing phases and elements may have used any of our builds. Put on one zero, their energies agreed within 0.13 meV per atom in nine of ten, but about one magnetic run in fifty ended in another state."}, "notes": ["A learned potential took the relaxation's first steps, and DFT finished it. No distortion of lower symmetry was looked for, except any that an order of spins or orbitals brings, so the crystal may be unstable against one.", "The hull is built from a list of measured and predicted phases of these elements, in the same method. Most of those were relaxed by a learned potential and then loosely by DFT, which in a few left the potential's cell as it was.", "In our tests the cohesive energies of 22 transition metals missed by 0.4 eV per atom on average, and a compound carries its elements' errors in proportion.", "The states at the Fermi level are averaged over about 0.1 eV.", "A label such as Fe1 counts that element's sites, in the structure's order.", "The formation energy is relative to ferromagnetic bcc Fe and ferromagnetic fcc Co (lower in r²SCAN than its usual form).", "r²SCAN puts the magnetic metals Cr, Fe and Co too low in energy beside many of their compounds, so one that has been made can seem unstable, most of all where that element is among its competing phases. In our tests, the formation energies of CoSb, Co₂P, Zr₂Co, HfCo₂, FeGe, FeSi and Cr₃Si lay about 0.1 to 0.2 eV per atom above measured ones, but those of Pt's alloys with Cr or Fe (CrPt₃, FePt, FePt₃ and Fe₃Pt) lay about as far below.", "r²SCAN can give a metal moments that are too large, or that the real one lacks, and can choose the wrong order."], "structure": {"cell": {"a": 2.835, "c": 14.321}, "sites": [["Fe", "2a", 0, 0, 0], ["Fe", "4e", 0, 0, 0.1976], ["Co", "4e", 0, 0, 0.4009]], "relaxed_in": "r²SCAN", "before_relaxation": {"source": "a calculated one from the Alexandria database", "space_group": "I4/mmm", "cell": {"a": 2.839, "c": 14.288}, "sites": [["Fe", "2a", 0, 0, 0], ["Fe", "4e", 0, 0, 0.1992], ["Co", "4e", 0, 0, 0.4007]]}}, "values": {"formation_energy_eV_per_atom": -0.188, "energy_above_hull_meV_per_atom": 3, "cohesive_energy_eV_per_atom": 4.88, "band_gap_eV": 0.0, "states_at_fermi_level_per_eV_per_atom": 0.34, "unenhanced_sommerfeld_coefficient_mJ_per_K2_per_mol_of_atoms": 0.79, "density_g_per_cm3": 8.24, "volume_Å3_per_atom": 11.51, "magnetic_order": "ferromagnetic", "kind_of_order_is_decided_in_this_method": true, "net_moment_μB_per_formula_unit": 12.33, "dimensions_of_bonding": 3, "is_polar": false, "nearest_neighbours_Å": {"Fe–Co": 2.45}, "neighbours": {"Fe1": "8 Co at 2.46 Å and 6 Fe at 2.83 Å", "Fe2": "5 Co (4 at 2.45 and 1 at 2.91 Å) and 9 Fe (4 at 2.50 and 5 at 2.83 Å)", "Co": "9 Fe (4 at 2.45, 4 at 2.46 and 1 at 2.91 Å) and 5 Co (4 at 2.83 and 1 at 2.84 Å)"}, "lowest_mixture_of_other_formulas": [{"formula": "Fe5Co3", "space_group": "Im-3m", "share_of_atoms": 0.6, "formation_energy_eV_per_atom": -0.182, "structure_is_from": "the Materials Project"}, {"formula": "Fe9Co7", "space_group": "Pm-3m", "share_of_atoms": 0.4, "formation_energy_eV_per_atom": -0.205, "structure_is_from": "the Materials Project"}], "energy_above_that_mixture_meV_per_atom": 3}, "notes_on_the_results": {"notes": ["Learned potentials relaxed some other structures of this formula and put them higher, and DFT didn't calculate them. The nearest is in space group P4/mmm, and is estimated to lie about 230 meV per atom higher.", "The relaxed crystal is itself among the listed phases, one from Alexandria."]}, "run_times": {"relaxation_and_ground_state": ["The learned potential PET-OMat, first guess at the structure, which DFT may not use (5 atoms): 8 s on 4 vCPUs (AMD EPYC).", "r²SCAN single point, 18 runs: from 6 s (5 atoms, 576 k-points, light settings) to 27 s (10 atoms, 784 k-points, spin-polarised) on 4 vCPUs (AMD EPYC), summing to 4.1 min.", "r²SCAN single point, 5 runs (spin-polarised, light settings): from 7 s (10 atoms, 288 k-points) to 12 s (20 atoms, 144 k-points) on 16 vCPUs (AMD EPYC), summing to 43 s.", "r²SCAN relaxation (5 atoms, 675 k-points, spin-polarised, 5 steps): 21 s on 4 vCPUs (AMD EPYC).", "r²SCAN relaxation, 6 runs (spin-polarised): from 11 s (10 atoms, 324 k-points, 6 steps) to 33 s (20 atoms, 160 k-points, 7 steps) on 16 vCPUs (AMD EPYC), summing to 1.8 min.", "r²SCAN single point with band energies (5 atoms, 1,600 k-points, bands at 312 k-points, spin-polarised): 19 s on 16 vCPUs (AMD EPYC).", "Together these used 63 vCPU-minutes."]}}